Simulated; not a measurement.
{"formula": "Cu2Mn3O8", "space_group": "C2/m", "property": "electronic permittivity and Born charges", "method": {"name": "HSE06 perturbation theory, with the ions held, on the structure from r²SCAN+U (U = 1.7 eV on Mn), in its magnetic order", "program": "dft", "known_error": "In our tests of HSE06 on 15 magnetic insulators, beside four in which it gave no value or didn't finish, the electronic permittivity was typically 6% from the measured one, and no crystal's mean error was much over 10%, except in two compounds of Eu, whose values were 20 and 51% too high."}, "notes": ["The indices and the reflectance, at normal incidence, hold well below the gap and above the vibrations, and the polarisability is by Clausius and Mossotti's relation. A single permittivity is a mean over directions, and the single index and the reflectance follow from the mean electronic permittivity. The principal indices are listed lowest first, and the birefringence is their spread.", "Tensors have x along a and y in the plane of a and b, and a Born tensor is that of the atom at its site's listed position, with a row for each direction of the field. An element's sites are numbered in the structure's order.", "The structure's stability wasn't tested in HSE06.", "The remaining notes are on the crystal's structure and ground state.", "r²SCAN binds monovalent Cu in oxides too weakly against divalent Cu and the metal, by about 0.1 eV for each Cu atom in our test against measurement. So it makes Cu₂O unstable against CuO and Cu, though the real one is stable.", "r²SCAN+U can choose the wrong magnetic order, or give one to a crystal that really has none."], "caution": "Some of these results are doubtful; see the notes after them.", "values": {"electronic_permittivity": 6.27, "refractive_index": 2.5, "principal_refractive_indices": [2.278, 2.538, 2.678], "birefringence": 0.4, "reflectance_below_the_gap": 0.184, "electronic_polarisability_Å3_per_formula_unit": 19.9, "electronic_permittivity_tensor": [[5.19, 0, -0.05], [0, 7.17, 0], [-0.05, 0, 6.44]], "born_charges_e": [{"site": "Cu", "mean": 2.41, "tensor": [[2.87, 0, 0.31], [0, 2.55, 0], [0.34, 0, 1.81]]}, {"site": "Mn1", "mean": 4.18, "tensor": [[3.41, 0, -1.94], [0, 3.66, 0], [-1.2, 0, 5.48]]}, {"site": "Mn2", "mean": 4.22, "tensor": [[1.91, 0, 0.55], [0, 6.06, 0], [-0.02, 0, 4.69]]}, {"site": "O1", "mean": -2.37, "tensor": [[-1.07, 0, 0.37], [0, -2.97, 0], [0.39, 0, -3.09]]}, {"site": "O2", "mean": -2.07, "tensor": [[-1.43, 0, 0.46], [0, -3.46, 0], [0.68, 0, -1.32]]}, {"site": "O3", "mean": -2.14, "tensor": [[-1.99, -0.48, -0.36], [-0.64, -2.01, 0.41], [-0.4, 0.36, -2.42]]}]}, "structure": {"cell": {"a": 9.601, "b": 5.635, "c": 4.934, "beta": 100.83}, "sites": [["Cu", "4i", 0.2825, 0, 0.9329], ["Mn", "2a", 0, 0, 0], ["Mn", "4h", 0, 0.258, 0.5], ["O", "4i", 0.1006, 0, 0.362], ["O", "4i", 0.3973, 0, 0.6157], ["O", "8j", 0.1193, 0.2283, 0.8639]], "relaxed_in": "r²SCAN+U (U = 1.7 eV on Mn)", "starting_structure": "a measured one from the Crystallography Open Database"}, "ground_state": {"method": "r²SCAN+U", "program": "dft", "energy_above_hull_meV_per_atom": 12, "magnetic_order": "antiferromagnetic"}, "notes_on_the_results": {"notes": ["Where the gap without exact exchange is narrow or closed, as it is here, HSE06's electronic permittivity can be far off.", "The remaining notes are on the crystal's structure and ground state.", "In rougher runs, whose k-points may differ, another magnetic order has nearly the lowest one's energy, and a gap in r²SCAN+U that is about 0.5 eV narrower.", "The crystal has moments on Cu, which has no U, and in our tests on such compounds the gap in r²SCAN+U was typically a third of HSE06's."]}, "run_times": {"this_property": ["HSE06 single point (26 atoms, 36 k-points, spin-polarised): 53 s on 16 vCPUs (AMD EPYC).", "HSE06 DFPT permittivity and Born charges with their ground state (26 atoms, 36 k-points, spin-polarised): 38 min on 32 vCPUs (AMD EPYC).", "Together these used 21 vCPU-hours."]}}